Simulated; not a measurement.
{"material": "amorphous SiO₂/largely crystalline HfO₂ with an oxide layer of 50% Ba and 50% Th", "family": "dipole layers between amorphous silica and largely crystalline hafnia", "design": {"dopant": "Ba", "codopant": "Th", "share": 50}, "added_cations_1e14_per_cm2": {"Ba": 3.63, "Th": 3.63}, "method": "Learned potentials made this structure. NEP89 quenched the two films, and PET-MAD relaxed them, and then, with every mass set to 25 u, melted the middle of the stack at 5000 K, held it at 3200 K for 4.5 ps, cooled it to 1400 K in 9 ps and then to 100 K, and relaxed it. r²SCAN at 500 eV (PAW, Γ point, dipole correction) then relaxed it for up to 12 steps, towards 0.12 eV/Å. Atoms tagged 0 stayed where the potentials put them, and those tagged 2 moved as one body. The undoped stacks' and crystalline oxides' values were calculated beforehand in the DFT code, with the same PAW files. A threshold shift is the vacuum step of a blank, which is the same stack with a layer of HfO₂, less this stack's.", "check_against_measurements": "This method missed its check: for six elements, differences between mean shifts were 0.32 V off, where 0.25 was allowed and predicting no change gives 0.44. That supports a large change's direction, and not its size. The other quantities are unchecked. No measured shift was compared for Ba. No measured shift was compared for Th.", "limits": "There is no silicon channel, gate metal or fixed charge, and the layer was put at the interface by hand. The potentials have no explicit long-range electrostatics. PET-MAD's energies favour large dipoles more than r²SCAN's do, so it probably exaggerates differences between layers. The slab's free faces can set its gap. The melt's height is fixed by an assumed volume for each oxide, which the added thickness mostly repeats.", "note": "This is one small glass. Its step scatters from glass to glass by 0.6 to 1.2 V, depending on the layer, so only the mean of many is a prediction. A state's shares are as the DFT code divides it among the atoms, and another division would give other shares.", "zero_of_the_shifts": "The blank only adds HfO₂ to HfO₂, which should shift nothing, yet its vacuum step lies 0.26 ± 0.05 V from that of the stack with no layer, for an unknown cause. So the zero of these shifts is unsure by about that much, and those from the blank were mostly more negative than the measured ones.", "threshold_shift_of_all_cells_V": {"mean": -1.018, "standard_error": 0.074, "cells": 128, "mean_from_the_stack_with_no_layer": -0.753}, "r2SCAN": {"vacuum_step_hafnia_less_silica_eV": -0.177, "slab_gap_eV": 3.887, "highest_filled_state_shares": {"O": 0.94, "Si": 0.0, "Hf": 0.04, "Th": 0.01, "Ba": 0.0}, "lowest_empty_state_shares": {"O": 0.72, "Si": 0.22, "Hf": 0.0, "Th": 0.02, "Ba": 0.04}, "threshold_shift_V": -1.205, "largest_force_left_eV_per_angstrom": 0.118, "dopants": {"Ba": {"effective_coordination_number": 5.87, "oxygen_bond_angstrom": 2.73, "share_of_its_oxygens_on_Si": 0.45, "share_of_its_oxygens_on_Hf": 0.5}, "Th": {"effective_coordination_number": 5.5, "oxygen_bond_angstrom": 2.312, "share_of_its_oxygens_on_Si": 0.39, "share_of_its_oxygens_on_Hf": 0.57}}, "Si_O_Si_bridges": 42, "oxygens_on_one_Si": 12, "O_O_bonds": 0}, "structure_from_the_learned_potentials": {"cell_angstrom": [10.5, 10.5, 30.0], "elements": "O O O O O O O O Si O Si O O O Si O Si O O Si O Si O O Si Si Si O O O Si O O O Si O Si O O O Si O O O O O O O O Si Si Si Si O Si O O O O Si O O Si O Si O Si O O O Si Si Hf O O Hf Hf O O O O Hf O O O O O Hf O Hf O O O O Hf O O Hf O Hf O Hf O O O O O O Hf O O O O Hf Hf Hf O Hf O O Hf O O O Hf O Hf O O O Hf Hf O O Hf O Hf O O O Hf O Hf O Th O Ba O O Ba O O O O Th O Th O O O O Ba Th Ba", "tags": "00101010110110110010100000011110010101010110100010100010111100111010101121212222121221211112112121121212221122221211212211212212212211211112121111111111111111111111", "positions_angstrom": [[5.346, 7.885, 5.617], [6.791, 5.822, 6.017], [0.173, 9.218, 11.329], [0.037, 2.566, 6.833], [6.117, 5.81, 12.322], [3.437, 4.273, 8.251], [8.784, 5.911, 12.026], [1.665, 0.792, 5.864], [4.039, 8.655, 11.644], [6.343, 0.714, 10.297], [1.586, 2.216, 6.627], [7.33, 4.874, 10.127], [0.155, 1.436, 10.904], [2.336, 8.826, 7.363], [7.286, 10.216, 9.435], [1.862, 3.365, 10.242], [7.77, 0.373, 6.465], [4.191, 5.452, 5.993], [7.641, 3.637, 12.503], [1.474, 7.513, 7.839], [1.946, 2.317, 12.757], [8.383, 5.905, 6.287], [7.542, 0.557, 8.061], [5.347, 9.317, 7.813], [9.937, 8.491, 6.076], [5.214, 8.133, 8.928], [2.143, 9.734, 6.002], [0.166, 4.013, 12.097], [4.839, 7.956, 12.883], [4.273, 7.925, 10.194], [9.74, 0.112, 11.215], [5.153, 6.782, 8.012], [8.458, 3.424, 8.152], [9.164, 2.31, 14.866], [2.932, 2.97, 9.066], [4.212, 10.24, 11.388], [5.375, 6.476, 6.415], [7.094, 7.404, 14.334], [8.534, 5.994, 7.912], [2.479, 8.357, 11.915], [9.028, 3.075, 6.654], [8.85, 0.366, 12.524], [9.936, 5.013, 9.808], [8.937, 9.77, 6.166], [0.692, 6.591, 11.677], [9.098, 7.178, 5.54], [3.725, 9.862, 5.561], [1.899, 6.135, 7.06], [8.795, 10.183, 9.994], [8.52, 4.809, 9.022], [5.828, 6.824, 13.617], [2.922, 4.879, 6.821], [5.168, 9.394, 6.184], [10.449, 7.977, 7.531], [5.633, 4.509, 15.669], [0.84, 8.941, 5.298], [6.683, 8.671, 9.589], [0.548, 1.044, 16.387], [8.561, 1.012, 17.196], [9.649, 1.885, 16.373], [6.382, 10.398, 5.751], [2.355, 1.893, 8.013], [1.201, 7.992, 11.001], [4.099, 2.144, 9.914], [4.932, 1.158, 10.95], [8.192, 1.866, 5.957], [1.046, 2.658, 11.515], [2.261, 3.598, 6.029], [1.545, 7.557, 9.474], [8.988, 4.465, 5.802], [10.168, 5.388, 11.354], [7.422, 5.023, 11.763], [3.956, 2.413, 24.277], [1.747, 5.713, 18.869], [2.667, 4.166, 24.647], [0.158, 7.352, 19.164], [1.291, 4.165, 23.177], [0.168, 9.415, 22.881], [7.948, 5.908, 22.687], [7.943, 9.41, 22.686], [4.067, 2.414, 18.878], [3.953, 9.413, 24.278], [10.065, 5.852, 20.434], [5.422, 5.914, 22.88], [5.107, 7.663, 24.698], [1.016, 8.494, 17.808], [2.695, 9.413, 22.695], [5.935, 7.678, 19.146], [9.122, 0.836, 20.104], [0.202, 4.258, 18.968], [4.612, 9.063, 19.752], [7.913, 7.662, 24.639], [4.034, 0.809, 20.924], [8.458, 7.544, 19.182], [1.29, 7.666, 23.179], [6.998, 9.734, 18.968], [2.662, 0.663, 24.649], [2.867, 9.637, 20.588], [1.908, 7.685, 20.811], [3.958, 5.913, 24.275], [6.744, 0.591, 21.074], [6.542, 4.165, 23.172], [1.464, 0.668, 21.05], [10.353, 7.666, 24.702], [5.109, 4.164, 24.7], [2.665, 7.666, 24.651], [6.526, 2.402, 19.132], [1.49, 4.124, 20.992], [9.201, 9.413, 24.27], [2.698, 5.917, 22.694], [0.171, 2.416, 22.881], [5.417, 9.415, 22.882], [4.006, 4.105, 20.679], [9.203, 2.414, 24.271], [5.361, 4.132, 19.186], [7.892, 2.324, 20.579], [5.104, 0.664, 24.702], [2.692, 2.366, 20.468], [7.911, 0.666, 24.635], [10.352, 0.664, 24.699], [8.241, 9.471, 20.529], [6.128, 7.99, 17.184], [7.914, 4.167, 24.648], [6.886, 7.624, 21.039], [6.534, 0.665, 23.17], [7.945, 2.422, 22.687], [7.091, 10.007, 16.816], [0.174, 5.916, 22.886], [10.356, 4.163, 24.701], [5.306, 0.412, 17.322], [1.288, 0.665, 23.177], [9.203, 5.912, 24.273], [10.062, 3.377, 16.985], [8.659, 8.767, 16.455], [6.537, 7.665, 23.169], [8.945, 3.802, 19.768], [2.809, 5.768, 20.575], [6.96, 0.038, 14.881], [6.733, 4.21, 21.036], [2.696, 2.411, 22.695], [8.097, 5.781, 20.487], [5.419, 2.415, 22.882], [5.327, 0.658, 19.328], [1.272, 2.512, 18.937], [0.019, 4.371, 14.803], [4.387, 6.315, 19.366], [2.947, 6.655, 16.785], [10.174, 9.073, 20.141], [7.205, 4.739, 15.813], [9.247, 8.693, 13.978], [2.578, 0.012, 18.791], [6.825, 5.649, 18.832], [4.989, 5.83, 14.695], [4.826, 4.501, 17.095], [0.411, 0.193, 18.575], [9.763, 6.305, 14.987], [7.172, 1.795, 13.672], [5.255, 1.951, 12.298], [10.004, 5.857, 17.775], [2.056, 4.635, 15.142], [5.328, 3.149, 14.829], [3.279, 1.906, 16.546], [8.12, 6.632, 16.729], [3.754, 4.034, 12.893]]}, "structure_after_r2SCAN": {"cell_angstrom": [10.5, 10.5, 30.0], "elements": "O O O O O O O O Si O Si O O O Si O Si O O Si O Si O O Si Si Si O O O Si O O O Si O Si O O O Si O O O O O O O O Si Si Si Si O Si O O O O Si O O Si O Si O Si O O O Si Si Hf O O Hf Hf O O O O Hf O O O O O Hf O Hf O O O O Hf O O Hf O Hf O Hf O O O O O O Hf O O O O Hf Hf Hf O Hf O O Hf O O O Hf O Hf O O O Hf Hf O O Hf O Hf O O O Hf O Hf O Th O Ba O O Ba O O O O Th O Th O O O O Ba Th Ba", "tags": "00101010110110110010100000011110010101010110100010100010111100111010101121212222121221211112112121121212221122221211212211212212212211211112121111111111111111111111", "positions_angstrom": [[5.346, 7.885, 5.617], [6.791, 5.822, 6.017], [0.307, 9.397, 11.196], [0.037, 2.566, 6.833], [6.015, 5.776, 12.189], [3.437, 4.273, 8.251], [8.648, 5.908, 11.959], [1.665, 0.792, 5.864], [4.021, 8.626, 11.617], [6.323, 0.692, 10.282], [1.586, 2.216, 6.627], [7.246, 4.921, 10.003], [0.077, 1.595, 10.778], [2.336, 8.826, 7.363], [7.284, 10.21, 9.435], [1.876, 3.419, 10.227], [7.77, 0.373, 6.465], [4.191, 5.452, 5.993], [7.548, 3.558, 12.246], [1.474, 7.513, 7.839], [1.87, 2.311, 12.715], [8.383, 5.905, 6.287], [7.542, 0.557, 8.061], [5.347, 9.317, 7.813], [9.937, 8.491, 6.076], [5.214, 8.133, 8.928], [2.143, 9.734, 6.002], [0.194, 4.122, 12.102], [4.837, 7.954, 12.852], [4.268, 7.885, 10.175], [9.77, 0.213, 11.126], [5.153, 6.782, 8.012], [8.458, 3.424, 8.152], [9.266, 2.34, 14.635], [2.932, 2.97, 9.066], [4.155, 10.201, 11.301], [5.375, 6.476, 6.415], [7.141, 7.336, 14.159], [8.534, 5.994, 7.912], [2.474, 8.284, 11.904], [9.028, 3.075, 6.654], [8.898, 0.423, 12.44], [9.91, 5.012, 9.831], [8.937, 9.77, 6.166], [0.494, 6.752, 11.64], [9.098, 7.178, 5.54], [3.725, 9.862, 5.561], [1.899, 6.135, 7.06], [8.8, 10.176, 9.963], [8.52, 4.809, 9.022], [5.838, 6.787, 13.502], [2.922, 4.879, 6.821], [5.168, 9.394, 6.184], [10.449, 7.977, 7.531], [5.74, 4.444, 15.497], [0.84, 8.941, 5.298], [6.683, 8.663, 9.582], [0.578, 0.89, 16.087], [8.542, 0.905, 16.828], [9.696, 1.755, 16.101], [6.382, 10.398, 5.751], [2.355, 1.893, 8.013], [1.188, 8.054, 10.958], [4.09, 2.129, 9.895], [4.9, 1.123, 10.931], [8.192, 1.866, 5.957], [1.003, 2.742, 11.483], [2.261, 3.598, 6.029], [1.569, 7.542, 9.46], [8.988, 4.465, 5.802], [10.081, 5.453, 11.378], [7.324, 4.996, 11.638], [4.144, 2.324, 23.983], [1.909, 5.646, 18.582], [2.855, 4.077, 24.353], [0.327, 7.263, 18.824], [1.478, 4.076, 22.884], [0.356, 9.327, 22.587], [8.136, 5.82, 22.393], [8.13, 9.321, 22.392], [4.265, 2.314, 18.643], [4.14, 9.324, 23.984], [10.253, 5.788, 20.122], [5.609, 5.825, 22.586], [5.294, 7.574, 24.405], [1.189, 8.421, 17.504], [2.882, 9.325, 22.401], [6.096, 7.586, 18.893], [9.287, 0.746, 19.754], [0.392, 4.152, 18.713], [4.778, 8.971, 19.482], [8.1, 7.573, 24.345], [4.212, 0.704, 20.659], [8.647, 7.41, 18.843], [1.477, 7.577, 22.885], [7.157, 9.608, 18.677], [2.849, 0.575, 24.355], [3.04, 9.539, 20.304], [2.074, 7.604, 20.527], [4.146, 5.824, 23.981], [6.936, 0.496, 20.78], [6.729, 4.076, 22.878], [1.635, 0.58, 20.756], [10.541, 7.577, 24.409], [5.296, 4.075, 24.406], [2.852, 7.578, 24.357], [6.716, 2.314, 18.847], [1.643, 4.03, 20.694], [9.389, 9.324, 23.976], [2.886, 5.828, 22.4], [0.358, 2.327, 22.587], [5.605, 9.327, 22.588], [4.16, 4.023, 20.424], [9.391, 2.326, 23.977], [5.545, 4.039, 18.967], [8.076, 2.231, 20.283], [5.292, 0.576, 24.408], [2.883, 2.274, 20.196], [8.099, 0.577, 24.341], [10.539, 0.576, 24.405], [8.412, 9.383, 20.228], [6.215, 7.869, 16.919], [8.102, 4.078, 24.354], [7.099, 7.549, 20.745], [6.722, 0.576, 22.876], [8.132, 2.334, 22.393], [7.143, 9.872, 16.508], [0.361, 5.828, 22.592], [10.543, 4.074, 24.407], [5.399, 0.296, 17.068], [1.475, 0.576, 22.883], [9.39, 5.824, 23.979], [10.13, 3.154, 16.879], [8.754, 8.673, 16.184], [6.725, 7.576, 22.875], [9.145, 3.73, 19.554], [2.963, 5.686, 20.291], [6.983, -0.104, 14.589], [6.903, 4.117, 20.748], [2.884, 2.322, 22.402], [8.289, 5.692, 20.208], [5.606, 2.327, 22.588], [5.497, 0.57, 19.061], [1.5, 2.423, 18.633], [0.174, 4.376, 14.887], [4.55, 6.244, 19.139], [3.223, 6.691, 16.598], [10.339, 8.976, 19.819], [7.322, 4.647, 15.536], [9.286, 8.646, 13.731], [2.754, -0.074, 18.509], [6.99, 5.565, 18.576], [5.053, 5.772, 14.586], [4.986, 4.451, 16.934], [0.589, 0.127, 18.298], [9.826, 6.284, 14.698], [7.217, 1.783, 13.577], [5.203, 1.867, 12.296], [10.216, 5.671, 17.376], [2.258, 4.566, 15.076], [5.38, 3.085, 14.692], [3.387, 1.844, 16.339], [8.24, 6.556, 16.46], [3.756, 3.981, 12.842]]}, "run_times": ["melt and quench of 2 cells with the learned potential PET-MAD, 64 runs (164 atoms): 2,105 to 6,146 s each on 4 vCPUs (AMD EPYC, Intel Xeon).", "r²SCAN relaxation, 128 runs (164 atoms): 163 to 2,644 s each on 16 vCPUs (AMD EPYC, Intel Xeon).", "HSE06 single point, 4 runs (164 atoms): 470 to 730 s each on 16 vCPUs (AMD EPYC, Intel Xeon)."]}